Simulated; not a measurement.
{"formula": "KBaLaF6", "space_group": "P-6", "property": "Bader charges", "method": {"name": "r²SCAN, with Bader's analysis of the density", "program": "our DFT code", "known_error": "In our tests on over 100 crystals, our DFT code's and VASP's mean charges of an element differed by 0.01 e in the median, and by about 0.3 e at most, in perchlorates, where our DFT code's match a calculation with all the electrons."}, "notes": ["A Bader charge is not an oxidation state: in a salt it's usually smaller, and in an alloy it also counts how the atoms share the space.", "Our own script averages the atoms' charges, and gives any maximum of the density on a bond between two like atoms of a non-metal or metalloid to those atoms.", "The remaining notes are on the crystal's structure and ground state.", "The gap of a halide in r²SCAN is typically 25 to 35% too narrow, by our tests."], "structure": {"cell": {"a": 6.638, "c": 3.854}, "sites": [["K", "1a", 0, 0, 0], ["Ba", "1c", "1/3", "2/3", 0], ["La", "1f", "2/3", "1/3", 0.5], ["F", "3j", 0.425, 0.1017, 0], ["F", "3k", 0.0527, 0.6886, 0.5]], "relaxed_in": "r²SCAN", "starting_structure": "a calculated one, made by putting other elements into a structure from the Materials Project or the Crystallography Open Database and relaxing it with the learned potential PET-OMat"}, "values": {"mean_charges_e": {"K": 0.89, "Ba": 1.71, "La": 2.38, "F": -0.83}, "mean_basin_volumes_Å3": {"K": 19.0, "Ba": 22.3, "La": 17.4, "F": 14.7}}, "ground_state": {"method": "r²SCAN", "program": "our DFT code", "energy_above_hull_meV_per_atom": 0, "magnetic_order": "none"}, "notes_on_the_results": {"notes": ["The remaining notes are on the crystal's structure and ground state.", "The crystal's relaxation began in space group P3 with 9 atoms in the primitive cell, and ended within 0.03 Å of the higher symmetry of space group P-6."]}, "run_times": {"this_property": ["Our DFT code, r²SCAN single point with Bader charges (9 atoms, 300 k-points): 22 s on 4 vCPUs (Intel Xeon)."]}}